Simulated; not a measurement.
{"formula": "LiNbO3", "space_group": "P4mm", "property": "refractive index and optical absorption", "method": {"name": "r²SCAN by independent particles, moved to HSE06's gap, without excitons, local fields, phonons or spin–orbit coupling", "program": "dft", "known_error": "In our tests on 54 crystals with direct gaps over 1.2 eV, it missed the refractive index measured below the gap by 3% on average, while Abbe numbers were about a quarter too high, and absorption near the edge was often only half the measured."}, "notes": ["The onsets share the error of HSE06's gap. In our tests on 25 oxides of early transition metals to which it gave 2 to 4 eV, HSE06 missed the measured gap, mostly an edge of absorption, by 0.4 eV on average, and was usually too wide.", "The remaining notes are on the crystal's structure and ground state.", "The gap in r²SCAN is typically 20 to 30% too narrow, by our tests."], "structure": {"cell": {"a": 3.896, "c": 4.136}, "sites": [["Li", "1a", 0, 0, 0], ["Nb", "1b", 0.5, 0.5, 0.2697], ["O", "1b", 0.5, 0.5, 0.6995], ["O", "2c", 0.5, 0, 0.1786]], "relaxed_in": "r²SCAN", "starting_structure": "a calculated one from the Open Quantum Materials Database"}, "values": {"refractive_index_at_long_wavelengths": 2.02, "electronic_permittivity": 4.07, "refractive_index_at_589_nm": 2.07, "refractive_index_at_589_nm_by_polarisation": {"across c": 2.07, "along c": 2.08}, "birefringence_at_long_wavelengths": 0.015, "birefringence_at_589_nm": 0.005, "abbe_number": 26, "onset_of_direct_absorption_at_1_per_μm_eV": 4.17, "onset_above_band_gap_eV": 0.73, "onset_of_direct_absorption_at_10_per_μm_eV": 5.21, "direct_absorption_at_589_nm_per_μm": 0, "efficiency_of_an_ideal_solar_cell_0.5_μm_thick_by_direct_absorption_percent": 0.0}, "measured": ["Measured on LiNbO3 (R3c): electronic permittivity 4.5 (single crystal, at 1060 nm, square of refractive index at 1.06 um).", "Measured on LiNbO3 (R3c): refractive index 2.21 (at 1550 nm).", "Measured on LiNbO3 (R3c): refractive index 2.31 (single crystal, at 577 nm, in the basal plane).", "Measured on LiNbO3 (R3c): refractive index 2.203 (at 632.8 nm, along c, 298 K).", "Measured on LiNbO3 (R3c): refractive index 2.2 (average index).", "Measured on LiNbO3 (phase not stated): refractive index 2.23 (single crystal, at 1060 nm, in the basal plane, phase matching tuned at 107 C).", "Measured on LiNbO3 (R3c): refractive index 2.2 (at 550 nm, along c, 300 K).", "Measured on LiNbO3 (trigonal, R3c): refractive index 2.136 (single crystal, at 3390 nm, in the basal plane).", "Measured on LiNbO3 (R3c): refractive index 2.2 (along c, typical value).", "Measured on LiNbO3 (R3c): size of the birefringence 0.09 (single crystal, at 589 nm)."], "ground_state": {"method": "r²SCAN", "program": "dft", "energy_above_hull_meV_per_atom": 86, "magnetic_order": "none"}, "notes_on_the_results": {"notes": ["Every transition is moved up by 1.02 eV, which makes the least direct gap 4.15 eV, as in HSE06. The band gap in HSE06 is 3.44 eV, and without phonons nothing is absorbed between the two.", "The transition across r²SCAN's least direct gap, at Z, is allowed: its Kane energy 2|p|²/m is 1.24 eV, as a mean over polarisations (1.9 across c and 0.00 along c). That is summed over the 2 transitions within about 0.03 eV of the lowest.", "Some polarisation reaches 1 per μm at 4.16 eV, and at 5.80 eV all of them do, a spread of 1.65 eV. By axis, it is first reached at 4.16 eV across c and 5.80 eV along c.", "Up to 11 eV, the mean ε₂, smoothed by 0.1 eV, has peaks of 13 at 6.9 eV and 4.8 at 9.4 eV.", "The remaining notes are on the crystal's structure and ground state.", "The crystal lies 86 meV per atom above another structure of this formula, a measured one (COD 2101175) in space group R3c."]}, "run_times": {"this_property": ["HSE06 single point with band energies (5 atoms, 128 k-points, bands at 3 k-points): 6 s on 16 vCPUs (AMD EPYC).", "r²SCAN single point with independent-particle optics (5 atoms, 250 k-points, 37 bands, k·p interpolation between the k-points): 23 s on 4 vCPUs (Intel Xeon).", "r²SCAN single point with independent-particle optics (5 atoms, 250 k-points, 1 k-point for the optics, 14 empty bands): 8 s on 4 vCPUs (Intel Xeon).", "Together these used 3.7 vCPU-minutes."]}}